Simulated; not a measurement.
{"formula": "Y5AlBi2", "space_group": "Pbam", "property": "plasma frequency and Fermi velocity", "method": {"name": "r²SCAN+rVV10", "program": "The DFT code and BoltzTraP2 26.3.1", "known_error": "In our tests on 28 metals, its plasma frequencies missed the measured ones by 13% in the median and were mostly too high, most of all in the magnets Fe and FeSn, at 1.7 and 2.6 times the measured."}, "notes": ["BoltzTraP2 interpolated the bands from 224 irreducible k-points. The sums over the Fermi surface are at 300 K, without spin–orbit coupling. The plasma frequency is Drude's, unscreened. All electrons are taken to have one mean free path λ, which isn't calculated. Correlations that make electrons heavier are left out.", "These are the figures of the magnetic order that is given, and can change much with that order.", "The remaining notes are on the crystal's structure and ground state.", "r²SCAN+rVV10 can give a metal moments that are too large, or that the real one lacks, and can choose the wrong order."], "caution": "The crystal's structure or ground state is in some doubt; see the notes after the results.", "values": {"plasma_frequency_eV": 1.75, "rms_fermi_velocity_1e5_m_per_s": 2.62, "resistivity_times_mean_free_path_1e-16_ohm_m2": 45.5, "lowest_plasma_frequency_eV": 1.2, "highest_plasma_frequency_eV": 2.16, "resistivity_times_mean_free_path_along_best_axis_1e-16_ohm_m2": 31.5, "resistivity_times_mean_free_path_along_worst_axis_1e-16_ohm_m2": 83.5, "spin_polarisation_of_current_percent": -15}, "structure": {"cell": {"a": 8.02, "b": 12.188, "c": 4.707}, "sites": [["Y", "2a", 0, 0, 0], ["Y", "4g", 0.1547, 0.2863, 0], ["Y", "4h", 0.1917, 0.5663, 0.5], ["Al", "2c", 0, 0.5, 0], ["Bi", "4h", 0.0725, 0.8278, 0.5]], "relaxed_in": "r²SCAN+rVV10", "starting_structure": "a calculated one from the Alexandria database"}, "ground_state": {"method": "r²SCAN+rVV10", "program": "dft", "energy_above_hull_meV_per_atom": 48, "magnetic_order": "ferromagnetic"}, "notes_on_the_results": {"notes": ["The plasma frequency is 2.16 eV along a, 1.76 along c and 1.20 along b, with a root mean square of 1.75.", "The resistivity times λ is 31.5 × 10⁻¹⁶ Ω m² along a, 45.0 along c and 83.5 along b, with a harmonic mean of 45.5.", "The mean plasma frequency is 1.14 eV for the majority spin and 1.33 eV for the minority spin, which add in squares. In these sums the two spins have 0.20 and 0.29 states per eV and atom, with root-mean-square velocities of 2.65 and 2.59 × 10⁵ m/s. With one relaxation time, the current's spin polarisation is 15%, in favour of the minority spin.", "The remaining notes are on the crystal's structure and ground state.", "Another structure of this formula, one built by analogy with a form of Tb₅CoBi₂, in space group Pnma, lies 47 meV per atom below the crystal."]}, "run_times": {"this_property": ["r²SCAN+rVV10 single point with band energies, 5 runs (16 atoms, 192 k-points, spin-polarised): from 52 s (bands at 224 k-points) to 3.5 min (bands at 320 k-points) on 16 vCPUs, summing to 9.3 min.", "BoltzTraP2, band interpolation and Boltzmann transport, 3 runs (16 atoms): from 4 s (18 bands, 40 irreducible k-points) to 5 s (20 bands, 224 irreducible k-points) on 4 vCPUs (AMD EPYC), summing to 13 s.", "Together these used 2.5 vCPU-hours."]}}